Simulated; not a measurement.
{"formula": "Ga3VO7", "space_group": "R3m", "property": "surface energy and band edges", "of": {"face": "(1 1 -2 0)", "termination": "GaO, with O at 0.18 Å beneath it as cut"}, "method": {"name": "r²SCAN on a slab, with HSE06 for the band edges that are marked so", "program": "dft", "known_error": "In our tests on ten faces, ionisation energies were on average 0.4 eV off in HSE06 and 0.8 in r²SCAN, and up to 1.1 and 1.7 too low (MgO), and seven faces' affinities 0.3 and 0.4 eV off on average, and up to 0.9 and 1.2; the surface energy is untested."}, "notes": ["The band edges are the crystal's own, and leave out the face's states in the gap.", "The cut breaks 12.4 Ga–O (1.86 to 1.91 Å) bonds per nm², for the two new faces together.", "The slab is bare and stoichiometric. A learned potential (PET-OMat) chose its cut and starting positions, from which r²SCAN relaxed it, with its middle held. A reconstruction may have been missed.", "The remaining notes are on the crystal's structure and ground state.", "In our tests on thirteen oxides of pentavalent V, the gap in r²SCAN was from 13% narrower than the measured one to 30% wider, and more often wider."], "caution": "Some of these results are doubtful; see the notes after them.", "values": {"surface_energy_J_per_m2": 1.48, "ionisation_energy_eV": 8.31, "electron_affinity_eV": 4.6, "ionisation_energy_hse06_eV": 9.11, "electron_affinity_hse06_eV": 4.11, "gap_at_face_eV": 2.86, "filled_surface_states_above_valence_top_eV": 0.85, "tensile_surface_stress_averaged_over_directions_N_per_m": 5.1, "outer_atoms_move_out_from_slab_middle_A": {"Ga": -0.38, "O": -0.05}}, "structure": {"cell": {"a": 8.074, "c": 6.941}, "sites": [["Ga", "9b", 0.1253, 0.8747, 0], ["V", "3a", 0, 0, 0.594], ["O", "3a", 0, 0, 0.8521], ["O", "9b", 0.2031, 0.7969, 0.774], ["O", "9b", 0.2201, 0.7799, 0.1869]], "relaxed_in": "r²SCAN", "starting_structure": "a calculated one, made by putting other elements into a structure from the Materials Project or the Crystallography Open Database and relaxing it with the learned potential PET-OMat", "slab": {"atoms": 55, "thickness_A": 20.2, "surface_cell": {"a": 5.2, "b": 6.57, "gamma": 108.8}}}, "ground_state": {"method": "r²SCAN", "program": "dft", "energy_above_hull_meV_per_atom": 22, "magnetic_order": "none"}, "notes_on_the_results": {"notes": ["Relaxing moves O atoms by up to 1.0 Å, so the values are of a face that has rearranged, and may no longer end as it was cut.", "Another cut of this face, which the learned potential puts about as low or lower, wasn't calculated to the end or failed a check."]}, "run_times": {"this_property": ["The learned potential PET-OMat, first guess at the structure, which DFT may not use (11 atoms): 11 s on 4 vCPUs (Intel Xeon).", "The learned potential PET-OMat, screening and relaxations of candidate slabs, 5 runs (at most 128 atoms): from 1.9 min (1 face) to 8.2 min (13 faces) on 16 vCPUs (AMD EPYC), summing to 19 min.", "r²SCAN single point, 17 runs: from 30 s (55 atoms, 16 k-points, cell with vacuum) to 10 min (99 atoms, 54 k-points, cell with vacuum) on 16 vCPUs (AMD EPYC), summing to 48 min.", "r²SCAN single point, 8 runs: from 9 s (11 atoms, 96 k-points) to 29 s (33 atoms, 6 k-points, cell with vacuum) on 4 vCPUs, summing to 2.5 min.", "r²SCAN relaxation in a fixed cell (33 atoms, 12 k-points, cell with vacuum, 5 steps): 40 s on 4 vCPUs (Intel Xeon 6975P-C).", "r²SCAN relaxation in a fixed cell (55 atoms, 12 k-points, cell with vacuum, 6 steps): 37 s on 16 vCPUs (AMD EPYC).", "r²SCAN single point with band energies (55 atoms, 16 k-points, bands at 29 k-points, cell with vacuum): 58 s on 16 vCPUs (AMD EPYC).", "r²SCAN single point with band energies, 2 runs (11 atoms, bands at 1 k-point): 7 s (54 k-points) and 8 s (4×4×4 k-mesh) on 4 vCPUs (AMD EPYC).", "HSE06 single point with band energies (11 atoms, 54 k-points, bands at 3 k-points): 17 s on 16 vCPUs (AMD EPYC).", "HSE06 single point (33 atoms, 6 k-points, cell with vacuum): 4.6 min on 16 vCPUs (AMD EPYC).", "Together these used 20 vCPU-hours.", "These runs were for 7 cuts of its faces together."]}}